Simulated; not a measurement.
{"formula": "Ca2Ir4CuGe3", "space_group": "P-4m2", "property": "Bader charges", "method": {"name": "r²SCAN, with Bader's analysis of the density", "program": "our DFT code", "known_error": "In our tests on over 100 crystals, our DFT code's and VASP's mean charges of an element differed by 0.01 e in the median, and by about 0.3 e at most, in perchlorates, where our DFT code's match a calculation with all the electrons."}, "notes": ["Sites are numbered by element in the order of the structure's list, and are given only where an element's atoms differ by 0.05 e or more.", "A Bader charge is not an oxidation state: in a salt it's usually smaller, and in an alloy it also counts how the atoms share the space.", "Our own script averages the atoms' charges, and gives any maximum of the density on a bond between two like atoms of a non-metal or metalloid to those atoms.", "Electrons between the atoms, as in an electride, count as an atom's unless the density has a maximum there.", "The values leave out spin–orbit coupling."], "values": {"mean_charges_e": {"Ca": 1.45, "Ir": -1.02, "Cu": 0.12, "Ge": 0.35}, "charges_of_unlike_sites_e": {"Ir1": -0.84, "Ir2": -0.83, "Ir3": -1.2}, "mean_basin_volumes_Å3": {"Ca": 12.9, "Ir": 23.1, "Cu": 13.0, "Ge": 15.0}}, "structure": {"cell": {"a": 4.158, "c": 10.184}, "sites": [["Ca", "2g", 0, 0.5, 0.2551], ["Ir", "1a", 0, 0, 0], ["Ir", "1b", 0.5, 0.5, 0], ["Ir", "2g", 0, 0.5, 0.6332], ["Cu", "1c", 0.5, 0.5, 0.5], ["Ge", "1d", 0, 0, 0.5], ["Ge", "2g", 0, 0.5, 0.87]], "relaxed_in": "r²SCAN", "starting_structure": "a calculated one from the Alexandria database"}, "ground_state": {"method": "r²SCAN", "program": "our DFT code", "energy_above_hull_meV_per_atom": 35, "magnetic_order": "none"}, "run_times": {"this_property": ["Our DFT code, r²SCAN single point with Bader charges (10 atoms, 486 k-points): 1.7 min on 4 vCPUs (Intel Xeon)."]}}